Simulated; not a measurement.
{"formula": "(NH4)2H2P2O6", "space_group": "Pccn", "property": "effective masses", "method": {"name": "r²SCAN+rVV10 without spin–orbit coupling or phonons, as the bare bands' conductivity masses, averaged over each edge's carriers at 300 K", "program": "The DFT code and BoltzTraP2 26.3.1"}, "notes": ["A carrier's mass is the harmonic mean over directions.", "The distance to the next band is the least at one k-point, among the states within 0.1 eV of the edge.", "Values are capped at 50 mₑ. A heavier mass is only rough, and the interpolation's noise can make it far too light.", "Coordinates of k are in the reciprocal axes of the conventional cell.", "The remaining notes are on the crystal's structure and ground state.", "In a crystal of molecules, the gap in r²SCAN+rVV10 was typically 35 to 45% narrower than by G₀W₀ in our tests."], "caution": "Some of these results are doubtful; see the notes after them.", "values": {"electron_mass_mₑ": 0.97, "electron_masses_by_direction_mₑ": {"along c": 0.77, "along b": 0.8, "along a": 1.8}, "electron_density_of_states_mass_mₑ": 1.0, "effective_density_of_conduction_states_at_300_K_per_cm3": 2.7e+19, "conduction_bottom_at": "Γ", "distance_to_the_next_conduction_band_eV": 0.49, "hole_mass_mₑ": 5.1, "hole_masses_by_direction_mₑ": {"along a": 2.7, "along c": 4.9, "along b": "over 50"}, "hole_density_of_states_mass_mₑ": 8.3, "effective_density_of_valence_states_at_300_K_per_cm3": 6e+20, "valence_top_at": "zone-boundary point k = (0.5, 0.5, 0)", "distance_to_the_next_valence_band_eV": 0.0}, "structure": {"cell": {"a": 7.058, "b": 11.42, "c": 9.263}, "sites": [["N", "8e", 0.2334, 0.0165, 0.0784], ["H", "8e", 0.016, 0.7336, 0.0998], ["H", "8e", 0.1429, 0.0853, 0.0543], ["H", "8e", 0.1412, 0.0502, 0.6214], ["H", "8e", 0.1697, 0.5361, 0.6554], ["H", "8e", 0.235, 0.5314, -0.0117], ["P", "8e", 0.0969, 0.7391, 0.8265], ["O", "8e", 0.0141, 0.6892, 0.196], ["O", "8e", 0.0233, 0.7008, 0.4617], ["O", "8e", 0.0627, 0.6085, 0.8143]], "relaxed_in": "r²SCAN+rVV10", "starting_structure": "a measured one from the Crystallography Open Database"}, "ground_state": {"method": "r²SCAN+rVV10", "program": "dft", "energy_above_hull_meV_per_atom": 23, "magnetic_order": "none"}, "notes_on_the_results": {"notes": ["Holes, whose edge lies at the zone-boundary point k = (0.5, 0.5, 0): 2.74 mₑ along a, 4.86 along c and 69 along b, with a harmonic mean of 5.13. Their density-of-states mass, with all bands and valleys, is 8.30 mₑ. Two bands meet at the edge, to within 5 meV."], "on_the_method": {"known_error": "We have no test on crystals of molecules or on bands as narrow as its holes', whose masses depend strongly on the functional, and whose real carriers often hop as small polarons."}}, "run_times": {"this_property": ["r²SCAN+rVV10 single point with band energies, 7 runs (80 atoms, 18 k-points): from 11 s (bands at 1 k-point) to 2.1 min (bands at 320 k-points) on 16 vCPUs, summing to 7.0 min.", "BoltzTraP2, band interpolation and Boltzmann transport (80 atoms, 6 bands, 354 irreducible k-points): 5 s on 4 vCPUs (AMD EPYC).", "Together these used 1.9 vCPU-hours."]}}